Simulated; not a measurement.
{"formula": "AgInGeSe4", "space_group": "I-4", "property": "Bader charges", "method": {"name": "r²SCAN+rVV10, with Bader's analysis of the density", "program": "our DFT code", "known_error": "In our tests on over 100 crystals, our DFT code's and VASP's mean charges of an element differed by 0.01 e in the median, and by about 0.3 e at most, in perchlorates, where our DFT code's match a calculation with all the electrons."}, "notes": ["A Bader charge is not an oxidation state: in a salt it's usually smaller, and in an alloy it also counts how the atoms share the space.", "Our own script averages the atoms' charges, and gives any maximum of the density on a bond between two like atoms of a non-metal or metalloid to those atoms.", "The remaining notes are on the crystal's structure and ground state.", "r²SCAN+rVV10 puts Cu's and Ag's filled d levels too high, so such a compound's gap is typically 0.6 to 1.1 eV too narrow, and can close."], "caution": "The crystal's structure or ground state is in some doubt; see the notes after the results.", "structure": {"cell": {"a": 6.02, "c": 10.547}, "sites": [["Ag", "2a", 0, 0, 0], ["In", "2b", 0, 0, 0.5], ["Ge", "2c", 0, 0.5, 0.25], ["Se", "8g", 0.2435, 0.2524, 0.356]], "relaxed_in": "r²SCAN+rVV10", "starting_structure": "a calculated one from the Alexandria database"}, "values": {"mean_charges_e": {"Ag": 0.32, "In": 1.12, "Ge": 1.03, "Se": -0.62}, "mean_basin_volumes_Å3": {"Ag": 23.3, "In": 21.1, "Ge": 15.9, "Se": 32.7}}, "ground_state": {"method": "r²SCAN+rVV10", "program": "our DFT code", "energy_above_hull_meV_per_atom": 19, "magnetic_order": "none"}, "notes_on_the_results": {"notes": ["The remaining notes are on the crystal's structure and ground state.", "The crystal lies 19 meV per atom above another structure of this formula, one from the Materials Project in space group I-4 too but with its atoms arranged differently."]}, "run_times": {"this_property": ["Our DFT code, r²SCAN+rVV10 single point with Bader charges (7 atoms, 200 k-points): 32 s on 4 vCPUs (AMD EPYC)."]}}